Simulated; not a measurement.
{"formula": "Cs9Tl4O3", "space_group": "I23", "property": "orbital make-up of the electronic states", "method": {"name": "r²SCAN, with Löwdin's projections of the states", "program": "our DFT code", "known_error": "In our tests on 61 crystals, our DFT code and VASP agreed within 0.05 eV on a centre and 1 point on a share nine times in ten, but another choice of orbitals often changes a share by 10 to 60% of itself, and typically moves a centre by 0.1 eV, or by 0.3 for an early metal's d and 0.7 for a metal's p."}, "notes": ["Our DFT code projects the states on free atoms' orbitals, made orthogonal by Löwdin's method, and our own script averages over energy, so counts and shares are approximate.", "A shell's centre is the mean energy of the middle 80% of its filled states, over all its element's atoms, and its marks are the means around their 10% and 90% points. Its count includes its share of the bonds, so a formally empty shell has one too.", "What a shell has below the lowest energy that is counted, as in the 2s bands of N, O and F, is left out, so its count can be short.", "Energies are from the Fermi level, and states are counted down to −12 eV, or −17 for Cs 5p and Tl 6s. A shell may have gaps between its marks, so its centre is a mean and needn't be a level. Weight in a distant band can pull a mark far out, and the centre too.", "Densities of states are of both spins, and are converged to about 5%, except beside narrow peaks and in dips. Those at the Fermi level are averaged over about 0.1 eV, so beside a steep edge they take in its tail.", "The empty d shell of Cs isn't projected on, though those of Ca, Sr and Ba are. So the other atoms' figures take in part of that weight, and can read up to about a fifth higher than they would beside one of those three.", "The rest of the states lies in shells that aren't named, such as most elements' outer s, or in no orbital, as between the atoms. Most metals' empty p shells aren't projected on, so their neighbours' counts and shares take in part of that weight.", "These states are calculated without spin–orbit coupling, which would split Cs 5p and Tl 6p.", "The remaining notes are on the crystal's structure and ground state.", "The ground state's band edges weren't searched for again with spin–orbit coupling, so its gap with that may be too wide. The ground state's two gaps alone don't show whether spin–orbit coupling has inverted the bands.", "r²SCAN can give a metal moments that are too large, or that the real one lacks, and can choose the wrong order."], "caution": "The crystal's structure or ground state is in some doubt; see the notes after the results.", "structure": {"cell": {"a": 13.523}, "sites": [["Cs", "12d", 0.365, 0, 0], ["Cs", "24f", 0.0465, 0.2849, 0.3302], ["Tl", "8c", 0.0876, 0.0876, 0.0876], ["Tl", "8c", 0.3644, 0.3644, 0.3644], ["O", "12e", 0.1683, 0.5, 0]], "relaxed_in": "r²SCAN", "starting_structure": "a measured one from the Crystallography Open Database"}, "values": {"filled_shells": {"Cs 5p": {"electrons_per_atom": 5.9, "centre_eV": -9.79, "lower_mark_eV": -10.4, "upper_mark_eV": -9.2}, "Tl 6s": {"electrons_per_atom": 1.5, "centre_eV": -5.79, "lower_mark_eV": -8.4, "upper_mark_eV": -4.2}, "Tl 6p": {"electrons_per_atom": 2.0, "centre_eV": -1.67, "lower_mark_eV": -7.8, "upper_mark_eV": -0.2}, "O 2p": {"electrons_per_atom": 5.4, "centre_eV": -1.27, "lower_mark_eV": -1.5, "upper_mark_eV": -1.0}}, "states_at_the_fermi_level_per_eV_per_atom": 0.36, "mean_states_per_eV_per_atom_in_ranges_from_the_fermi_level": {"−1.5 to 0 eV": 0.96, "−0.3 to 0 eV": 0.3, "0 to 0.3 eV": 0.17, "0 to 1.5 eV": 0.24}, "shares_at_the_fermi_level_percent": {"Tl 6p": 84, "O 2p": 3, "the rest": 13}, "states_at_the_fermi_level_per_eV_per_atom_of_its_element": {"Tl 6s": 0.002, "Tl 6p": 1.19, "O 2p": 0.059}}, "ground_state": {"method": "r²SCAN", "program": "our DFT code", "energy_above_hull_meV_per_atom": 12, "magnetic_order": "ferromagnetic", "kind_of_order_is_decided_in_this_method": false}, "notes_on_the_results": {"notes": ["Within 1.5 eV of the Fermi level the density of states, per eV and atom and averaged over about 0.1 eV, is highest (2.15) at −1.30 eV. It stays above half of that from −1.53 to −0.98 eV, which reaches beyond those 1.5 eV. Unaveraged, it is under 0.002, as in a gap or a very light band, from about +0.53 to +0.78 eV.", "The remaining notes are on the crystal's structure and ground state.", "The ground state's Fermi level lies about 0.5 eV below a gap of about 0.3 eV, with 4 holes between them for every 32 atoms.", "The moments vanish in a run with spin–orbit coupling, so the magnetic order that is given may exist only without it."]}, "run_times": {"this_property": ["Our DFT code, r²SCAN single point with density of states (32 atoms, 4×4×4 k-mesh, 7×7×7 k-mesh for the density of states, spin-polarised): 6.5 min on 16 vCPUs (AMD EPYC)."]}}